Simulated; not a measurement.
{"formula": "Mg3PtGa3", "space_group": "C2/m", "property": "relaxed structure and formation energy", "method": {"name": "r²SCAN", "program": "dft", "known_error": "On alloys and other crystals with few anions or none in our tests, it missed measured formation enthalpies by 0.05 eV per atom and volumes by 1.5% on average. Its competing phases and elements may have used any of our builds. Put on one zero, their energies agreed within 0.13 meV per atom in nine of ten, but about one magnetic run in fifty ended in another state."}, "notes": ["A learned potential took the relaxation's first steps, and DFT finished it. No distortion of lower symmetry was looked for, except any that an order of spins or orbitals brings, so the crystal may be unstable against one.", "The values with spin–orbit coupling rest on a further run, with no atom moved. All the others leave it out.", "The hull is built from a list of measured and predicted phases of these elements, in the same method. Most of those were relaxed by a learned potential and then loosely by DFT, which in a few left the potential's cell as it was.", "In our tests the cohesive energies of 22 transition metals missed by 0.4 eV per atom on average, and a compound carries its elements' errors in proportion.", "The states at the Fermi level are averaged over about 0.1 eV.", "A label such as Mg1 counts that element's sites, in the structure's order.", "The formation energy is relative to hcp Mg, fcc Pt and α-Ga.", "Our list of phases has no other structure of this formula, so none was compared."], "structure": {"cell": {"a": 9.996, "b": 3.472, "c": 15.131, "beta": 105.15}, "sites": [["Mg", "4i", -0.0027, 0, 0.3673], ["Mg", "4i", 0.125, 0, 0.924], ["Mg", "4i", 0.248, 0, 0.2323], ["Pt", "4i", 0.2837, 0, 0.6329], ["Ga", "4i", 0.354, 0, 0.4768], ["Ga", "4i", 0.3958, 0, 0.9264], ["Ga", "4i", 0.4832, 0, 0.78]], "relaxed_in": "r²SCAN", "before_relaxation": {"source": "a calculated one from the Alexandria database", "space_group": "C2/m", "cell": {"a": 9.955, "b": 3.79, "c": 14.674, "beta": 105.94}, "sites": [["Mg", "4i", 0.0049, 0, 0.3692], ["Mg", "4i", 0.1162, 0, 0.9252], ["Mg", "4i", 0.2425, 0, 0.2352], ["Pt", "4i", 0.2781, 0, 0.629], ["Ga", "4i", 0.3572, 0, 0.4717], ["Ga", "4i", 0.3905, 0, 0.9251], ["Ga", "4i", 0.4871, 0, 0.7783]]}}, "values": {"formation_energy_eV_per_atom": -0.429, "energy_above_hull_meV_per_atom": 39, "cohesive_energy_eV_per_atom": 3.19, "band_gap_eV": 0.0, "states_at_fermi_level_per_eV_per_atom": 0.26, "unenhanced_sommerfeld_coefficient_mJ_per_K2_per_mol_of_atoms": 0.61, "density_g_per_cm3": 6.25, "volume_Å3_per_atom": 18.1, "magnetic_order": "none", "formation_energy_with_spin_orbit_eV_per_atom": -0.421, "band_gap_with_spin_orbit_eV": 0.0, "states_at_fermi_level_with_spin_orbit_per_eV_per_atom": 0.26, "dimensions_of_bonding": 3, "is_polar": false, "nearest_neighbours_Å": {"Pt–Ga": 2.54, "Ga–Ga": 2.58, "Mg–Ga": 2.7, "Mg–Pt": 2.76}, "neighbours": {"Mg1": "3 Pt (2 at 2.79 and 1 at 2.81 Å), 6 Ga (2 at 2.87, 2 at 2.99 and 2 at 3.01 Å) and 4 Mg (2 at 3.28 and 2 at 3.47 Å)", "Mg2": "7 Ga at 2.70 to 2.90 Å and 6 Mg (2 at 3.40, 2 at 3.43 and 2 at 3.47 Å)", "Mg3": "5 Ga (1 at 2.74, 2 at 2.86 and 2 at 3.01 Å), 2 Pt at 2.76 Å and 6 Mg (2 at 3.28, 2 at 3.43 and 2 at 3.47 Å)", "Pt": "4 Ga (2 at 2.54, 1 at 2.57 and 1 at 2.63 Å) and 5 Mg (2 at 2.76, 2 at 2.79 and 1 at 2.81 Å)", "Ga1": "3 Pt (2 at 2.54 and 1 at 2.63 Å), 3 Ga (1 at 2.82 and 2 at 2.93 Å) and 4 Mg (2 at 2.99 and 2 at 3.01 Å)", "Ga2": "2 Ga at 2.58 and 2.62 Å and 7 Mg at 2.70 to 3.01 Å", "Ga3": "1 Pt at 2.57 Å, 1 Ga at 2.58 Å and 7 Mg (1 at 2.74, 4 at 2.86 and 2 at 2.87 Å)"}, "shortest_distances_of_other_pairs_Å": {"Pt–Pt": 3.47}, "lowest_mixture_of_other_formulas": [{"formula": "Mg2PtGa", "space_group": "P6_3/mmc", "share_of_atoms": 0.571, "formation_energy_eV_per_atom": -0.709, "structure_is_from": "OQMD"}, {"formula": "MgGa2", "space_group": "P6_3/mmc", "share_of_atoms": 0.429, "formation_energy_eV_per_atom": -0.149, "structure_is_from": "the Materials Project"}], "energy_above_that_mixture_meV_per_atom": 39}, "notes_on_the_results": {"notes": ["No moments survive from a start with parallel spins."]}, "run_times": {"relaxation_and_ground_state": ["The learned potential PET-MAD, first guess at the structure, which DFT may not use (14 atoms): 17 s on 4 vCPUs (Intel Xeon).", "r²SCAN single point, 2 runs (14 atoms): 14 s (120 k-points, light settings) and 22 s (54 k-points, spin-polarised) on 4 vCPUs (Intel Xeon).", "r²SCAN single point, 2 runs (14 atoms): 10 s (405 k-points) and 11 s (120 k-points, spin-polarised, light settings) on 16 vCPUs (AMD EPYC).", "r²SCAN relaxation, 2 runs (14 atoms): 22 s (144 k-points, 6 steps) and 69 s (405 k-points, 8 steps) on 16 vCPUs (AMD EPYC).", "r²SCAN single point with band energies (14 atoms, 216 k-points, bands at 264 k-points): 21 s on 16 vCPUs (AMD EPYC).", "r²SCAN single point with density of states (14 atoms, 90 k-points, 720-point k-mesh for the density of states): 15 s on 16 vCPUs (AMD EPYC).", "r²SCAN+SOC single point with density of states (14 atoms, 90 k-points, 720-point k-mesh for the density of states): 53 s on 16 vCPUs (AMD EPYC).", "Together these used 57 vCPU-minutes."]}}